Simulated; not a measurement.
{"formula": "NbPd2Au", "space_group": "Pmmn", "property": "plasma frequency and Fermi velocity", "method": {"name": "r²SCAN", "program": "The DFT code and BoltzTraP2 26.3.1", "known_error": "In our tests on 28 metals, its plasma frequencies missed the measured ones by 13% in the median and were mostly too high, most of all in the magnets Fe and FeSn, at 1.7 and 2.6 times the measured."}, "notes": ["BoltzTraP2 interpolated the bands from 686 irreducible k-points. The sums over the Fermi surface are at 300 K, without spin–orbit coupling. The plasma frequency is Drude's, unscreened. All electrons are taken to have one mean free path λ, which isn't calculated. Correlations that make electrons heavier are left out."], "structure": {"origin_choice": 2, "cell": {"a": 4.699, "b": 5.574, "c": 4.862}, "sites": [["Nb", "2a", 0.25, 0.25, 0.1635], ["Pd", "4e", 0.25, 0.5009, 0.6652], ["Au", "2b", 0.25, 0.75, 0.1614]], "relaxed_in": "r²SCAN", "starting_structure": "a calculated one from the Alexandria database"}, "values": {"plasma_frequency_eV": 4.13, "rms_fermi_velocity_1e5_m_per_s": 4.17, "resistivity_times_mean_free_path_1e-16_ohm_m2": 13.4, "lowest_plasma_frequency_eV": 2.98, "highest_plasma_frequency_eV": 5.78, "resistivity_times_mean_free_path_along_best_axis_1e-16_ohm_m2": 6.96, "resistivity_times_mean_free_path_along_worst_axis_1e-16_ohm_m2": 27.7}, "ground_state": {"method": "r²SCAN", "program": "dft", "energy_above_hull_meV_per_atom": 15, "magnetic_order": "none"}, "notes_on_the_results": {"notes": ["The plasma frequency is 5.78 eV along b, 3.01 along c and 2.98 along a, with a root mean square of 4.13. On their own k-mesh, these sums have 0.60 states per eV and atom at the Fermi level.", "The resistivity times λ is 6.96 × 10⁻¹⁶ Ω m² along b, 22.4 along c and 27.7 along a, with a harmonic mean of 13.4."]}, "run_times": {"this_property": ["r²SCAN single point with band energies (8 atoms, 336 k-points, bands at 108 k-points): 24 s on 4 vCPUs (AMD EPYC).", "r²SCAN single point with band energies, 4 runs (8 atoms, 336 k-points): from 10 s (bands at 275 k-points) to 15 s (bands at 320 k-points) on 16 vCPUs (AMD EPYC), summing to 53 s.", "BoltzTraP2, band interpolation and Boltzmann transport, 3 runs (8 atoms, 5 bands): from 5 s (108 irreducible k-points) to 8 s (686 irreducible k-points) on 4 vCPUs (AMD EPYC), summing to 19 s.", "Together these used 17 vCPU-minutes."]}}